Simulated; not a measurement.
{"material": "amorphous In₅₅Ga₃₇W₈ oxide", "family": "amorphous oxide semiconductors", "design": {"base": "In", "second": "W", "second_percent": 8, "third": "Ga", "third_percent": 37, "fourth": null, "fourth_percent": 0}, "nominal_atomic_percent": {"Ga": 14.12, "In": 20.99, "O": 61.83, "W": 3.05}, "method": "One cell of this glass, which learned potentials quenched from the melt and DFT then relaxed. One cell's values scatter about the glass's. Springs kept the hot anions from pairing. So fast a quench leaves more disorder than a real glass has, and the composition may really crystallise or unmix. VASP then calculated the cells in r²SCAN+rVV10 at one k-point, without spin. A cell counts as relaxed if no force is over 0.15 eV/Å. A learned potential proposes how the ions follow a strain or a field, and directions in which it slides are pinned. That can leave one cell's modulus a fifth too high. The moduli are Voigt's averages, an upper bound. Neighbours are counted within 1.32 times the cation's usual distance to its three nearest anions, and their means are over the cations. The mean bond length averages each kind of bond's median. The formation energy is from the elements' crystals and molecules, whose runs had their own cutoff and k-meshes, with no correction. The electrons' responses are plain r²SCAN's. The spectrum is of independent electrons on a finer mesh, with the empty bands raised by HSE06's shift. Tauc's line is fitted where α is 30,000 to 200,000 per cm, and no gap is given where it ends well below the cells' lowest transitions. The index is at 633 nm, from ε∞ in a finite field, with that spectrum's dispersion.", "check_against_measurements": {"summary": "Against measurements on dense films and bulk glasses of oxides and oxynitrides, this method's mean error, and its root-mean-square error in a change, were: density 1% low and 5% (45 cases); Young's modulus 18% low and 21% (29 cases); index 1% high and 3% (34 cases); dielectric constant κ 3% low and 37% (76 cases); Tauc gap 13% low and 23% (31 cases, and 1 with no value). Over amorphous materials of all sorts, they were 1% high and 2% for 50 bond lengths, and 1% high and 13% for 53 coordination numbers. No formation energy or thermal conductivity was compared.", "properties": {"density": {"bar": "met", "least_change_taken_as_resolved": "12%"}, "Young's modulus": {"bar": "missed, with an error in a change of 21% (23% among films), against a bar of 11% and 64% for predicting no change", "least_change_taken_as_resolved": "26%"}, "refractive index": {"bar": "missed, with an error in a change of 4.1% among films, against a bar of 3.5% and 19% for predicting no change", "least_change_taken_as_resolved": "7%"}, "dielectric constant κ": {"bar": "missed, with an error in a change of 37% (45% among films), against a bar of 15% and 90% for predicting no change", "least_change_taken_as_resolved": "57%"}, "mean bond length": {"bar": "missed, with an error in a change of 2.7% among films, against a bar of 2% and 22% for predicting no change", "least_change_taken_as_resolved": "4%"}, "mean coordination number": {"bar": "missed, with an error in a change of 13% (15% among films), against a bar of 10% and 69% for predicting no change", "least_change_taken_as_resolved": "17%"}}}, "atoms_in_the_cell": {"Ga": 14, "In": 20, "O": 60, "W": 3}, "density_g_per_cm3": 6.502, "youngs_modulus_gpa": 116.104, "mean_coordination": 5.297, "mean_bond_length_angstrom": 2.051, "formation_energy_ev_per_atom": -1.924, "bulk_modulus_gpa": 112.142, "shear_modulus_gpa": 43.732, "failures": [], "structure_from_the_learned_potential": {"cubic_cell_side_angstrom": 10.71, "positions_angstrom": {"Ga": [[9.932, 0.875, 2.708], [7.417, 0.925, 0.767], [3.731, 4.226, 3.728], [9.675, 8.131, 1.93], [0.548, 6.391, 0.362], [6.021, 3.402, 10.183], [4.538, 5.603, 6.762], [3.916, 8.109, 4.627], [1.257, 5.096, 7.829], [10.303, 0.092, 7.262], [9.088, 8.87, 4.665], [2.98, 4.275, 10.651], [1.029, 3.517, 2.632], [6.518, 9.439, 2.745]], "In": [[0.145, 7.885, 7.506], [9.802, 2.992, 5.537], [7.502, 0.584, 5.388], [8.974, 4.633, 0.882], [2.882, 7.263, 9.212], [8.659, 2.473, 8.699], [0.879, 6.31, 4.354], [6.34, 6.234, 9.691], [6.411, 8.157, 7.192], [3.721, 7.064, 1.791], [8.718, 9.434, 10.034], [4.345, 0.692, 4.194], [6.928, 2.873, 3.114], [5.34, 9.019, 10.337], [6.563, 6.451, 2.862], [2.497, 2.753, 6.175], [2.388, 10.669, 8.479], [1.893, 9.813, 1.31], [3.914, 1.886, 1.451], [1.455, 10.453, 4.825]], "O": [[0.743, 3.587, 6.837], [10.525, 9.342, 5.897], [3.364, 8.593, 0.31], [3.413, 9.778, 5.185], [6.343, 5.758, 7.488], [7.506, 9.119, 5.646], [5.763, 7.108, 0.838], [7.268, 8.19, 9.271], [0.761, 8.037, 1.2], [0.601, 2.039, 1.323], [4.018, 4.199, 5.657], [4.887, 7.64, 8.8], [4.729, 4.627, 10.173], [0.976, 6.374, 6.417], [0.045, 1.542, 8.766], [9.515, 5.127, 5.088], [2.502, 6.052, 0.303], [4.843, 2.702, 3.313], [7.473, 4.675, 2.271], [8.738, 6.997, 6.931], [0.645, 6.45, 9.108], [8.535, 4.022, 7.284], [10.033, 9.492, 8.507], [1.393, 3.946, 9.564], [2.831, 3.683, 1.844], [3.534, 1.649, 7.669], [9.801, 3.15, 10.326], [3.12, 5.48, 7.999], [5.947, 2.154, 0.788], [4.734, 7.309, 6.035], [1.466, 0.31, 10.328], [2.889, 2.341, 10.375], [7.5, 4.46, 10.003], [0.211, 4.95, 1.686], [2.523, 7.464, 3.594], [10.155, 7.665, 3.718], [8.054, 0.766, 9.789], [6.248, 2.402, 8.575], [9.045, 10.65, 4.073], [1.282, 0.643, 6.738], [6.521, 10.036, 0.977], [6.402, 10.31, 7.702], [7.789, 2.652, 4.931], [9.338, 9.862, 1.226], [3.607, 0.057, 2.205], [6.311, 0.341, 3.586], [8.995, 1.304, 6.838], [5.144, 8.278, 3.209], [0.723, 10.446, 2.91], [7.857, 8.171, 2.919], [9.32, 6.762, 0.592], [8.43, 1.819, 1.971], [2.526, 1.655, 4.473], [5.466, 1.276, 6.038], [10.58, 2.446, 3.696], [6.919, 5.808, 4.936], [1.828, 4.466, 4.073], [2.064, 8.723, 8.032], [4.631, 5.616, 2.992], [4.446, 10.694, 9.228]], "W": [[0.868, 2.223, 10.231], [8.129, 5.482, 6.216], [5.312, 1.018, 7.85]]}}, "structure_relaxed_by_dft": {"cubic_cell_side_angstrom": 10.69, "positions_angstrom": {"Ga": [[9.93, 0.875, 2.688], [7.428, 0.918, 0.77], [3.732, 4.217, 3.716], [9.652, 8.129, 1.933], [0.545, 6.383, 0.362], [6.015, 3.389, 10.156], [4.543, 5.571, 6.765], [3.9, 8.086, 4.631], [1.245, 5.076, 7.826], [10.279, 0.098, 7.256], [9.054, 8.857, 4.654], [2.97, 4.268, 10.616], [1.035, 3.501, 2.638], [6.497, 9.43, 2.735]], "In": [[0.139, 7.874, 7.495], [9.777, 2.988, 5.541], [7.485, 0.605, 5.37], [8.962, 4.617, 0.886], [2.879, 7.252, 9.191], [8.632, 2.47, 8.68], [0.859, 6.284, 4.351], [6.347, 6.224, 9.683], [6.413, 8.14, 7.172], [3.708, 7.057, 1.781], [8.7, 9.404, 10.027], [4.335, 0.689, 4.17], [6.911, 2.872, 3.108], [5.329, 9.008, 10.303], [6.554, 6.446, 2.842], [2.492, 2.748, 6.155], [2.381, 10.655, 8.473], [1.896, 9.789, 1.313], [3.909, 1.88, 1.424], [1.442, 10.431, 4.825]], "O": [[0.739, 3.576, 6.818], [10.49, 9.326, 5.894], [3.357, 8.585, 0.294], [3.406, 9.765, 5.182], [6.352, 5.712, 7.478], [7.453, 9.127, 5.614], [5.761, 7.109, 0.832], [7.277, 8.157, 9.232], [0.755, 8.031, 1.198], [0.611, 2.013, 1.346], [4.037, 4.175, 5.646], [4.888, 7.615, 8.776], [4.73, 4.628, 10.152], [0.982, 6.363, 6.411], [0.047, 1.546, 8.729], [9.501, 5.118, 5.076], [2.495, 6.046, 0.3], [4.831, 2.691, 3.296], [7.47, 4.673, 2.276], [8.708, 7.016, 6.884], [0.624, 6.445, 9.093], [8.573, 4.049, 7.307], [10.028, 9.477, 8.514], [1.352, 3.947, 9.568], [2.827, 3.677, 1.831], [3.537, 1.656, 7.66], [9.766, 3.098, 10.34], [3.116, 5.445, 8.0], [5.941, 2.135, 0.78], [4.727, 7.286, 6.04], [1.436, 0.294, 10.314], [2.869, 2.325, 10.334], [7.5, 4.453, 9.997], [0.212, 4.951, 1.702], [2.511, 7.432, 3.593], [10.14, 7.653, 3.716], [8.055, 0.754, 9.762], [6.264, 2.413, 8.532], [9.035, 10.65, 4.073], [1.283, 0.65, 6.722], [6.526, 10.004, 0.957], [6.379, 10.271, 7.713], [7.75, 2.696, 4.947], [9.324, 9.881, 1.237], [3.616, 0.046, 2.188], [6.312, 0.37, 3.555], [8.958, 1.3, 6.828], [5.126, 8.267, 3.207], [0.732, 10.414, 2.911], [7.85, 8.17, 2.915], [9.283, 6.756, 0.591], [8.424, 1.847, 1.972], [2.514, 1.649, 4.447], [5.448, 1.245, 6.017], [10.556, 2.439, 3.706], [6.902, 5.82, 4.913], [1.836, 4.451, 4.084], [2.068, 8.71, 8.006], [4.631, 5.601, 2.964], [4.432, 10.686, 9.222]], "W": [[0.844, 2.207, 10.223], [8.1, 5.475, 6.205], [5.307, 1.016, 7.837]]}}, "run_times": ["melt and quench on the learned potential PET-MAD-S 1.6 (with VASP's single points, to correct its pressure), 6 runs (97 to 102 atoms): 2,193 to 5,650 s each on 16 vCPUs (AMD EPYC, Intel Xeon).", "r²SCAN+rVV10 relaxation in VASP, 6 runs (97 to 102 atoms): 2,921 to 7,850 s each on 16 vCPUs (AMD EPYC, Intel Xeon).", "r²SCAN response to a field in VASP, 4 runs (97 to 102 atoms): 1,955 to 3,632 s each on 16 vCPUs (AMD EPYC, Intel Xeon).", "r²SCAN+rVV10 force constants in VASP, 4 runs (97 to 102 atoms): 1,337 to 2,173 s each on 16 vCPUs (AMD EPYC, Intel Xeon).", "r²SCAN+rVV10 elastic constants in VASP, 6 runs (97 to 102 atoms): 3,119 to 5,622 s each on 16 vCPUs (AMD EPYC).", "HSE06 levels in VASP, 4 runs (97 to 102 atoms): 266 to 468 s each on 16 vCPUs (AMD EPYC).", "r²SCAN optical spectrum in VASP, 4 runs (97 to 102 atoms): 1,834 to 2,181 s each on 16 vCPUs (AMD EPYC)."]}